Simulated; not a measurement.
{"formula": "Cd(CH4N2S)2(SCN)2·2H2O", "space_group": "P-1", "property": "point defect", "of": {"defect": "interstitial N"}, "method": {"name": "r²SCAN+rVV10 supercell at one k-point, searched from several starting structures in PBEsol, corrected for its size, and set against HSE06's band edges", "program": "VASP 6.6.1, with our DFT code for the band edges and the permittivity, and pydefect 0.10.1 for the correction"}, "notes": ["Charges from +1 to −3 were calculated, in a supercell of 116 atoms whose images lie 10.3 Å apart. There, at one mean-value k-point, away from Γ, VASP relaxed 21 defect structures with PBEsol, and then, with r²SCAN+rVV10, the best at each charge that the defect held. A relaxation stops, often at its first step in the second functional, once it is predicted to gain under 4 meV more in the first or 8 meV in the second, and that gain is counted. One that runs out of steps may have up to 50 meV left. The size correction (after Kumagai and Oba) uses a static permittivity of 4.7 to 6.5 by axis.", "Each charge's spin was chosen at a k-point that splits degenerate levels, and in PBEsol unless another came close there, so a higher one may be the true one. Only its likeliest places were calculated, so a lower one may have been missed. Only the nearest neighbours are listed, so longer bonds may be left out.", "The remaining notes are on the crystal's structure and ground state.", "The gap in r²SCAN+rVV10 is typically 20 to 30% too narrow, by our tests."], "caution": "Some of these results are doubtful; see the notes after them.", "values": {"stable_charges": null, "transition_levels": null, "formation_energy_with_fermi_level_at_valence_band_top_eV": null, "formation_energy_with_fermi_level_in_mid_gap_eV": null}, "structure": {"cell": {"a": 5.76, "b": 7.15, "c": 8.66, "alpha": 75.14, "beta": 77.95, "gamma": 89.74}, "sites": [["Cd", "1a", 0, 0, 0], ["C", "2i", 0.0767, 0.2039, 0.5646], ["C", "2i", 0.4949, 0.2272, 0.0258], ["O", "2i", 0.3088, 0.5721, 0.6831], ["N", "2i", 0.1527, 0.8458, 0.4002], ["N", "2i", 0.1701, 0.3281, 0.4224], ["N", "2i", 0.3062, 0.1471, 0.0765], ["H", "2i", 0.0651, 0.3797, 0.3423], ["H", "2i", 0.2255, 0.9452, 0.2947], ["H", "2i", 0.2567, 0.7861, 0.4793], ["H", "2i", 0.2858, 0.593, 0.7922], ["H", "2i", 0.3061, 0.4312, 0.6999], ["H", "2i", 0.3475, 0.3639, 0.39], ["S", "2i", 0.2424, 0.6621, 0.0414], ["S", "2i", 0.2591, 0.1133, 0.6981]], "relaxed_in": "r²SCAN+rVV10", "starting_structure": "a measured one from the Crystallography Open Database"}, "ground_state": {"method": "r²SCAN+rVV10", "program": "our DFT code", "energy_above_hull_meV_per_atom": 88, "magnetic_order": "none"}, "notes_on_the_results": {"notes": ["The band edges are HSE06's, by our DFT code, 4.7 eV apart. Aligned by the mean electrostatic potential, HSE06's valence-band top lies 0.42 eV below r²SCAN+rVV10's, and its conduction-band bottom 0.37 eV above r²SCAN+rVV10's, whose gap is 3.94 eV with the supercell's settings. Unless it is said below, a deep level stays put while those edges move, so its depth changes by that edge's shift.", "The defect's levels aren't settled, since at a charge of −1 a run didn't finish or didn't settle, and at a charge of −3 the whole cell rearranged. Started from the same rearrangement, the perfect supercell gains nothing that matters in PBEsol, so the rearrangement is the defect's own, and reaches too far for this cell.", "The study goes on without counting those runs of the defect, so none of the numbers below is settled. That leaves no calculated state at a charge of −3, though one there may be stable. It may lie far lower, so any formation energy below may be far too high, and any charge beyond those that were calculated is a guess. As the Fermi level rises through the gap, the defect's charge goes from 0 to −1, then −2. (0/−1) lies 2.53 eV above the valence-band top and 2.21 eV below the conduction-band bottom: its hole traps itself on and around one S (one with 1 Cd neighbour). That comes from the closed shell's own orbital, counted from the band edge, which avoids the self-interaction that spreads such a carrier. This level moves with that edge, so HSE06's shift is no part of its depth. (−1/−2) lies 4.70 eV above the valence-band top and 0.04 eV below the conduction-band bottom. But one of the defect's orbitals is on the border between those that move with their band edge and those that don't, which leaves its level (−1/−2) unsettled.", "At a charge of −2, with one unpaired electron and 49% of the atoms' spin on one Cd, it has 1 C at 1.26 Å. At a charge of −1, it has 1 C at 1.26 Å. At a charge of 0 the defect has the trapped hole. 39% of its orbital is on one S, with 43% in all on two N nearby. The S's bond to Cd, of 2.56 Å, lengthens by 0.14 Å.", "Formation energy, not settled: 1.32 eV with the Fermi level in mid-gap (1.32 eV at the valence-band top and −0.92 eV at the conduction-band bottom), with a chemical potential, counted from the element at 0 K, of −0.02 eV for N, in equilibrium with elemental C, elemental S, solid C₃H₆N₆ and solid (NH₄)₂S₅ from the Materials Project. By these energies the crystal can't form from H₂, N₂ and O₂ at 1000 K and 1 bar (−0.71 eV for H, −1.03 eV for N and −1.10 eV for O), so, of the growths that its competing phases allow, the one that needs the least of those gases is taken, whether or not it is the best. Where the energy is below zero, the defect would form until it had moved the Fermi level. These energies put the crystal 86 meV per atom above its competing phases of other formulas, so it is taken as level with them, which narrows the chemical potentials' range or fixes them.", "At a charge of 0 the defect can capture an electron from the conduction-band bottom, which frees 2.21 eV. Its luminescence isn't settled, since its levels aren't, so these numbers are only for information. The atoms then move, by 3.8 amu^½ Å in mass-weighted distance, and give 0.69 eV to phonons, so the emission peaks at 1.51 eV. Of that relaxation, 0.24 eV is the correction for the cell's size, mostly for the ions' polarisation beyond it. The motion and its forces are only those within the cell. By the forces that set off that motion, the phonons' mean energy is 119 meV, and so the Huang–Rhys factor is 5.8. That makes the band 0.68 eV wide at half its height in the cold, and 0.68 eV at 300 K. The two states' parabolas cross 0.83 eV up, which is the classical barrier to capture without light. Any error in HSE06's gap passes into these energies.", "At a charge of −1 and −3 at least one starting structure didn't settle, or rearranged the whole cell, and is left out. That near the conduction-band bottom, and at so high a charge, (−1/−2) may not lie in the gap at all, given the error of the correction for the cell's size.", "These further numbers aren't settled. A state at a charge of −3 isn't counted, since the whole cell rearranged. If it is counted, then by r²SCAN+rVV10's own states, at +1, 0, −1, −2 and −3, without the trapped one, (−1/−3) lies 0.30 eV below the conduction-band bottom.", "The remaining notes are on the crystal's structure and ground state.", "Its volume ends 5% smaller than in the measured structure from which it began. The calculation leaves out thermal and zero-point expansion."], "on_the_method": {"known_error": "This sort of defect wasn't checked systematically, but donors' levels deeper than 0.1 eV were 0.4 eV from measured ones on average, and anion vacancies' 0.6 eV; formation energies were 0.5 eV off for Schottky and Frenkel pairs, nearly all in halides, and a like calculation of neutral oxygen vacancies was 0.8 eV off."}}, "run_times": {"this_property": ["Our DFT code, r²SCAN single point, 2 runs (29 atoms): 7 s (36 k-points) and 13 s (128 k-points) on 16 vCPUs (AMD EPYC).", "Our DFT code, r²SCAN single point with band energies, 4 runs (29 atoms, 36 k-points): from 8 s (bands at 45 k-points) to 11 s (bands at 71 k-points) on 16 vCPUs (AMD EPYC), summing to 38 s.", "Our DFT code, HSE06 single point with band energies (29 atoms, 18 k-points, bands at 5 k-points): 1.9 min on 16 vCPUs (AMD EPYC).", "Our DFT code, r²SCAN single point with band energies (29 atoms, 60 k-points, bands at 4 k-points): 8 s on 16 vCPUs (AMD EPYC).", "Our DFT code, r²SCAN DFPT Γ-point phonons, permittivity and Born charges with their ground state (29 atoms, 36 k-points, further k-points of its own for the field's response): 68 s on 16 vCPUs (AMD EPYC).", "pydefect, finite-size charge corrections, 40 runs: 1 to 5 s each on 4 vCPUs (AMD EPYC), summing to 94 s.", "Its runs, timed or not, include those on the perfect crystal, and any on an element, but not those behind its hull of competing phases."]}}